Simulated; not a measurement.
{"series": "Grain boundaries in Nb (bcc): twist on (110)", "what_changes": "the twist angle", "about": "These values are gathered from the members' own records, and the series may have further members that aren't given here. A pair of members is compared in the methods that have both. The methods disagree on it if two put it in opposite orders, each by more than any stated margin, and it's otherwise too close to tell if one is within that margin. Signs are counted likewise. A percentage is null where the mean size is within the margin. Agreement between methods doesn't show that they're right.", "quantities": [{"quantity": "the boundary's energy, in J/m²", "methods_and_checks": ["DFT at 0 K in the DFT code, on the lowest form that a search with potentials found, but for any that was set aside. r²SCAN relaxed it, and PBEsol and RPBE are single points, scaled to their own bulk volumes. The parted faces keep the boundary's repeat, with no larger reconstruction, and may keep part of the boundary. This sort missed its lab check, of clean boundaries in metals. The median of three of our higher-energy boundaries stood for a polycrystal. The energies were measured hot, and ours are at 0 K. Works of separation are unchecked."], "members": [{"member": "38.9°, Σ9 (110) twist boundary", "r²SCAN": 0.555, "PBEsol": 0.61, "RPBE": 0.543}, {"member": "70.5°, Σ3 (110) twist boundary", "r²SCAN": 0.251, "PBEsol": 0.28, "RPBE": 0.248}], "agreement": {"margin": 0.02, "all methods": {"on_each_member's_sign": {"agree": 2, "disagree": 0}, "on_each_pair's_order": {"agree": 1, "disagree": 0}}, "PBEsol against r²SCAN": {"on_each_member's_sign": {"agree": 2, "disagree": 0}, "on_each_pair's_order": {"agree": 1, "disagree": 0}, "mean_difference": 0.042, "mean_absolute_difference_as_percent_of_the_mean_size": 10.4, "mean_absolute_difference_in_changes_between_members_as_percent_of_their_mean_size": 8.6}, "RPBE against r²SCAN": {"on_each_member's_sign": {"agree": 2, "disagree": 0}, "on_each_pair's_order": {"agree": 1, "disagree": 0}, "mean_difference": -0.0075, "mean_absolute_difference_as_percent_of_the_mean_size": 1.9, "mean_absolute_difference_in_changes_between_members_as_percent_of_their_mean_size": 3.0}}}, {"quantity": "the work of separation, in J/m²", "methods_and_checks": ["DFT at 0 K in the DFT code, on the lowest form that a search with potentials found, but for any that was set aside. r²SCAN relaxed it, and PBEsol and RPBE are single points, scaled to their own bulk volumes. The parted faces keep the boundary's repeat, with no larger reconstruction, and may keep part of the boundary. This sort missed its lab check, of clean boundaries in metals. The median of three of our higher-energy boundaries stood for a polycrystal. The energies were measured hot, and ours are at 0 K. Works of separation are unchecked."], "members": [{"member": "38.9°, Σ9 (110) twist boundary", "r²SCAN": 4.26, "PBEsol": 4.43, "RPBE": 3.7}, {"member": "70.5°, Σ3 (110) twist boundary", "r²SCAN": 4.19, "PBEsol": 4.36, "RPBE": 3.63}], "agreement": {"margin": 0.04, "all methods": {"on_each_member's_sign": {"agree": 2, "disagree": 0}, "on_each_pair's_order": {"agree": 1, "disagree": 0}}, "PBEsol against r²SCAN": {"on_each_member's_sign": {"agree": 2, "disagree": 0}, "on_each_pair's_order": {"agree": 1, "disagree": 0}, "mean_difference": 0.17, "mean_absolute_difference_as_percent_of_the_mean_size": 4.0, "mean_absolute_difference_in_changes_between_members_as_percent_of_their_mean_size": 0.0}, "RPBE against r²SCAN": {"on_each_member's_sign": {"agree": 2, "disagree": 0}, "on_each_pair's_order": {"agree": 1, "disagree": 0}, "mean_difference": -0.56, "mean_absolute_difference_as_percent_of_the_mean_size": 13.3, "mean_absolute_difference_in_changes_between_members_as_percent_of_their_mean_size": 0.0}}}, {"quantity": "the excess volume, in Å³/Å²", "methods_and_checks": ["DFT at 0 K in the DFT code, on the lowest form that a search with potentials found, but for any that was set aside. r²SCAN relaxed it, and PBEsol and RPBE are single points, scaled to their own bulk volumes. The parted faces keep the boundary's repeat, with no larger reconstruction, and may keep part of the boundary. This sort missed its lab check, of clean boundaries in metals. The median of three of our higher-energy boundaries stood for a polycrystal. The energies were measured hot, and ours are at 0 K. Works of separation are unchecked."], "members": [{"member": "38.9°, Σ9 (110) twist boundary", "r²SCAN": 0.11}, {"member": "70.5°, Σ3 (110) twist boundary", "r²SCAN": 0.04}]}]}